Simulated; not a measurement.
{"formula": "Mg5InBi4", "space_group": "C2/m", "property": "plasma frequency and Fermi velocity", "method": {"name": "r²SCAN+rVV10", "program": "The DFT code and BoltzTraP2 26.3.1", "known_error": "In our tests on 28 metals, its plasma frequencies missed the measured ones by 13% in the median and were mostly too high, most of all in the magnets Fe and FeSn, at 1.7 and 2.6 times the measured."}, "notes": ["BoltzTraP2 interpolated the bands from 550 irreducible k-points. The sums over the Fermi surface are at 300 K, without spin–orbit coupling. The plasma frequency is Drude's, unscreened. All electrons are taken to have one mean free path λ, which isn't calculated. Correlations that make electrons heavier are left out."], "values": {"plasma_frequency_eV": 2.6, "rms_fermi_velocity_1e5_m_per_s": 7.14, "resistivity_times_mean_free_path_1e-16_ohm_m2": 55.1, "lowest_plasma_frequency_eV": 1.0, "highest_plasma_frequency_eV": 3.65, "resistivity_times_mean_free_path_along_best_axis_1e-16_ohm_m2": 28.7, "resistivity_times_mean_free_path_along_worst_axis_1e-16_ohm_m2": 304}, "structure": {"cell": {"a": 17.769, "b": 4.577, "c": 7.218, "beta": 91.3}, "sites": [["Mg", "2a", 0, 0, 0], ["Mg", "4i", 0.3187, 0, 0.9939], ["Mg", "4i", 0.319, 0, 0.5143], ["In", "2c", 0, 0, 0.5], ["Bi", "4i", 0.1774, 0, 0.747], ["Bi", "4i", 0.4476, 0, 0.7622]], "relaxed_in": "r²SCAN+rVV10", "starting_structure": "a calculated one from the Alexandria database"}, "ground_state": {"method": "r²SCAN+rVV10", "program": "dft", "energy_above_hull_meV_per_atom": 69, "magnetic_order": "none"}, "notes_on_the_results": {"notes": ["The plasma frequency is 3.65 eV along b, 2.43 at 3° from c and 1.00 at 3° from the normal to the bc plane, with a root mean square of 2.60. On their own k-mesh, these sums have 0.15 states per eV and atom at the Fermi level.", "The resistivity times λ is 28.7 × 10⁻¹⁶ Ω m² along b, 61.2 at 3° from c and 304 at 3° from the normal to the bc plane, with a harmonic mean of 55.1."]}, "run_times": {"this_property": ["r²SCAN+rVV10 single point with band energies, 5 runs (10 atoms, 162 k-points): from 12 s (bands at 82 k-points) to 22 s (bands at 550 k-points) on 16 vCPUs (AMD EPYC), summing to 92 s.", "BoltzTraP2, band interpolation and Boltzmann transport, 3 runs (10 atoms): from 3 s (3 bands, 82 irreducible k-points) to 4 s (4 bands, 550 irreducible k-points) on 4 vCPUs (AMD EPYC), summing to 10 s.", "Together these used 25 vCPU-minutes."]}}